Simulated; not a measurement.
{"formula": "AuRhF6", "space_group": "R-3", "property": "lattice thermal conductivity", "of": {"temperature_K": 300}, "method": {"name": "the phonons' Boltzmann equation with three-phonon, four-phonon and isotope scattering but none by spins, and wave-like tunnelling between branches, on forces from r²SCAN", "program": "The DFT code, phono3py 4.13 and FourPhonon 1.3, with our own scripts for the force constants", "known_error": "In our test of r²SCAN near 300 K on 44 crystals that are bonded in three dimensions, it lay typically 13% above single crystals' measured values and 50% above polycrystals', and one in ten was off by a factor of 2. None of those was a metal or a magnet, or held hydrogen."}, "notes": ["The crystal is taken as perfectly ordered, and any mixing of its elements on one kind of site, as in a solid solution, would usually lower the conductivity, and greatly if their masses differ widely.", "The conductivity is a mean over directions, for the perfect lattice as it is at 0 K, whether or not that survives to this temperature.", "The force constants were fitted to the forces in 170 randomly displaced supercells, with Born charges found by perturbation theory with PBEsol+U, on the crystal as relaxed in that, with a U of 2.5 eV on Au and 3.5 eV on Rh.", "The forces are those of the ferromagnetic state that was calculated, at 0 K. Heat that the spins carry is left out, and so is their scattering of phonons. That scattering would lower the lattice's part, above all where the spins are disordered. In our test at 300 K, MnF₂, MnO and MnTe, and NiO and Fe₂O₃ with a U, came out at 0.7 to 1.4 times their measured conductivities, but Cr₂O₃ at 3.4 times.", "The strongest bonds set the cubic forces' share, which says little of a loosely held atom.", "The carriers' medians are weighted by the heat that each mode carries, and that of the free path needn't be the product of the other two. These medians follow whichever modes still carry the heat, so more scattering can raise them.", "Branches are counted from the lowest at each wavevector.", "The phonons' mesh has 1,089 wavevectors, and a listed mode's share of the heat is that of all its equivalent wavevectors together. The modes nearest Γ also stand for the longer waves that the mesh misses, so their shares, and those of the lowest frequencies, depend on the mesh.", "Tunnelling between branches is in the conductivity, and is left out of the shares of the heat and of the medians.", "The heat capacity and the diffusivity too are the vibrations' alone.", "Wavevectors q are in the reciprocal axes of the conventional cell.", "The values leave out spin–orbit coupling.", "The remaining notes are on the crystal's structure and ground state.", "The magnetic orders were compared without spin–orbit coupling, which is strong on Rh, and can change which is lowest.", "r²SCAN can choose the wrong magnetic order, or give one to a crystal that really has none."], "caution": "The crystal's structure or ground state is in some doubt; see the notes after the results.", "structure": {"cell": {"a": 5.013, "c": 14.342}, "sites": [["Au", "3a", 0, 0, 0], ["Rh", "3b", 0, 0, 0.5], ["F", "18f", 0.0126, 0.3225, 0.4212]], "relaxed_in": "r²SCAN", "starting_structure": "a calculated one, made by putting other elements into a structure from the Materials Project or the Crystallography Open Database and relaxing it with the learned potential PET-OMat"}, "values": {"conductivity_W_per_m_K": 6.1, "conductivity_by_axis_W_per_m_K": {"a": 5.4, "b": 5.4, "c": 7.4}, "isotopically_pure_conductivity_W_per_m_K": 6.1, "conductivity_in_100_nm_grains_W_per_m_K": 4.7, "conductivity_by_axis_within_one_100_nm_grain_W_per_m_K": {"a": 4.1, "b": 4.1, "c": 5.7}, "frequency_below_which_heat_is_carried_in_100_nm_grains_cm-1": {"50%": 57, "90%": 134}, "percent_of_heat_by_the_lowest_three_branches_in_100_nm_grains": 84, "lattice_thermal_diffusivity_mm2_per_s": 2.3, "isochoric_heat_capacity_MJ_per_m3_K": 2.69, "heat_carriers": {"median_free_path_nm": 22, "median_speed_km_per_s": 2.6, "median_lifetime_ps": 9.0, "percent_of_heat_capacity_that_carries_half_the_heat": 2.4}, "frequency_below_which_heat_is_carried_cm-1": {"50%": 49, "90%": 115}, "percent_of_heat_by_frequency_cm-1": {"0 to 25": 20, "25 to 50": 31, "50 to 75": 28, "75 to 100": 10, "100 to 125": 3, "125 to 150": 3, "150 to 175": 0, "175 to 200": 0, "200 to 225": 0, "over 225": 5}, "percent_of_heat_by_branch": {"1": 35, "2": 31, "3": 22, "4": 2, "5": 1, "6": 1, "7 to 24": 7}, "modes_that_carry_the_most_heat": [{"branch": 1, "at": "q = (1/11, 0, 0)", "equivalent_wavevectors": 6, "frequency_cm-1": 11, "speed_km_per_s": 2.8, "lifetime_ps": 74, "percent_of_heat": 3.7}, {"branch": 2, "at": "q = (1/11, 0, 0)", "equivalent_wavevectors": 6, "frequency_cm-1": 15, "speed_km_per_s": 3.4, "lifetime_ps": 47, "percent_of_heat": 3.5}, {"branch": 3, "at": "q = (1/11, 0, 0)", "equivalent_wavevectors": 6, "frequency_cm-1": 23, "speed_km_per_s": 3.8, "lifetime_ps": 29, "percent_of_heat": 2.7}, {"branch": 2, "at": "q = (0, 1/11, 1/3)", "equivalent_wavevectors": 6, "frequency_cm-1": 19, "speed_km_per_s": 2.6, "lifetime_ps": 37, "percent_of_heat": 1.6}, {"branch": 3, "at": "q = (1/11, 0, 1/3)", "equivalent_wavevectors": 6, "frequency_cm-1": 37, "speed_km_per_s": 3.7, "lifetime_ps": 14, "percent_of_heat": 1.2}, {"branch": 1, "at": "q = (0, 1/11, 1/3)", "equivalent_wavevectors": 6, "frequency_cm-1": 14, "speed_km_per_s": 1.8, "lifetime_ps": 57, "percent_of_heat": 1.2}, {"branch": 1, "at": "q = (1/11, 1/11, 0)", "equivalent_wavevectors": 6, "frequency_cm-1": 15, "speed_km_per_s": 2.0, "lifetime_ps": 52, "percent_of_heat": 1.1}, {"branch": 3, "at": "q = (0, 1/11, 1/3)", "equivalent_wavevectors": 6, "frequency_cm-1": 43, "speed_km_per_s": 4.2, "lifetime_ps": 9.1, "percent_of_heat": 1.0}], "heat_capacity_weighted_anharmonic_linewidth_percent_of_frequency": 3.8, "cubic_forces_at_classical_thermal_displacements_percent_of_harmonic": 19, "four_phonon_percent_of_heat_carrying_phonons_scattering": 10, "tunnelling_percent_of_conductivity": 6}, "ground_state": {"method": "r²SCAN", "program": "dft", "energy_above_hull_meV_per_atom": 51, "magnetic_order": "ferromagnetic"}, "notes_on_the_results": {"notes": ["The conductivity would be 11% higher without four-phonon scattering, and unchanged in the relaxation-time approximation.", "Our own correction for the longest sound waves, which phono3py's mesh samples poorly, gives 8% of the conductivity.", "The grains' walls are taken to scatter every phonon. The conductivity in grains includes 0.37 W/(m K) of tunnelling, which was calculated again with the walls' scattering added to the modes' widths. The values by axis within one grain include tunnelling.", "Tunnelling isn't calculated again for the mean values without four-phonon scattering and with one isotope of each element, but is held at 0.37 W/(m K).", "By the fitted force constants, the lowest optical mode at Γ is 137 cm⁻¹, with 100% of its kinetic energy on F; and the lowest mode of the waves that double the cell, at q = (0, 1/2, 1), is 61 cm⁻¹, with 57% of its kinetic energy on Au, 23% on Rh and 20% on F. A mode can be low because its atoms are heavy, so these shares needn't show which atom is held most loosely.", "A separate calculation of its harmonic spectrum, by frozen waves, found no imaginary mode at its own wavevectors.", "The remaining notes are on the crystal's structure and ground state.", "Without a U, the gap in r²SCAN of a compound with moments on an open d shell can be several times too narrow."]}, "run_times": {"this_property": ["Drawing of randomly displaced supercells: 1 s on 4 vCPUs (AMD EPYC).", "r²SCAN single point, 158 runs (spin-polarised): from 5 s (32 atoms, 12 k-points) to 48 s (40 atoms, 40 k-points) on 16 vCPUs, summing to 34 min.", "r²SCAN single point, 16 runs (24 atoms, 18 k-points, spin-polarised): 14 to 38 s each on 4 vCPUs, summing to 8.2 min.", "PBEsol+U single point, 3 runs (8 atoms, spin-polarised): from 4 s (98 k-points) to 17 s (432 k-points) on 4 vCPUs, summing to 29 s.", "PBEsol+U relaxation (8 atoms, 200 k-points, spin-polarised, 5 steps): 26 s on 4 vCPUs (Intel Xeon).", "PBEsol+U single point with band energies (8 atoms, 432 k-points, bands at 248 k-points, spin-polarised): 10 s on 16 vCPUs (AMD EPYC).", "PBEsol+U single point with band energies, 2 runs (8 atoms, 432 k-points, spin-polarised): 18 s (bands at 15 k-points) and 23 s (bands at 41 k-points) on 4 vCPUs (Intel Xeon).", "PBEsol+U DFPT permittivity and Born charges with their ground state (8 atoms, 6×6×6 k-mesh, further k-points of its own for the field's response, spin-polarised): 18 s on 16 vCPUs (AMD EPYC).", "phono3py and FourPhonon, phonon Boltzmann transport with three-phonon scattering and randomly sampled four-phonon processes, after a fit of force constants to given forces (8 atoms, 1,089 three-phonon q-points): 3.1 min on 16 vCPUs (AMD EPYC).", "Together these used 11 vCPU-hours."]}}